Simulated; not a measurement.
{"title": "On β-ZrF₄(-111), one Zr atom takes 2 OCH₃ in exchange for the surface's halide", "sort": "ligand exchange", "process": "A model of a step in thermal atomic layer etching. Materials and reagents are varied systematically, so this pair needn't be a known or workable etch.", "surface": "β-ZrF₄(-111). The reacting atom is one of the top Zr atoms, chosen for its low coordination. It starts with 6 F as neighbours, of which 1 F is terminal.", "notation": "Each energy is that of its equation's right side less the left, so it's negative where energy is released. What isn't in square brackets is a gas.", "series": [{"series": "On fluorides and fluorinated surfaces, a metal atom takes 2 OCH₃ in exchange for the surface's halide", "what_changes": "the surface", "here": "β-ZrF₄(-111)"}, {"series": "On surfaces of ZrF₄, a metal atom takes 2 OCH₃ in exchange for the surface's halide", "what_changes": "the face or the site", "here": "β-ZrF₄(-111)"}, {"series": "On β-ZrF₄(-111), one Zr atom takes 2 of an anionic ligand in exchange for the surface's halide", "what_changes": "the ligand", "here": "OCH₃"}, {"series": "On β-ZrF₄(-111), one Zr atom takes one OCH₃ after another", "what_changes": "their number", "here": 2}], "method": {"slab": "The slab was cut from the crystal, at r²SCAN+rVV10's lattice, as a stoichiometric and nonpolar one whose ending the learned potential PET-MAD chose. Both its sides were relaxed in r²SCAN+rVV10 before its lowest atoms were held. For this record DFT relaxed all but the 40 held atoms of the slab's 135 (Zr₂₇F₁₀₈), in a periodic cell of 12.59 by 15.35 Å at 112° (1.80 nm²) that is 30 Å high.", "dft": "Plane-wave PAW DFT in our DFT code, with a cutoff of 570 eV (around which the plane waves fade out), the Γ point alone, Gaussian smearing of 0.02 eV and a dipole correction. Each gas is one molecule in a box, at the same cutoff. Structures were converged on r²SCAN+rVV10's own forces, to 0.03 eV/Å unless a doubt says otherwise, by our optimiser, in which a learned potential only chooses the next point. Each energy is then a single point with a search for lower electronic states, magnetic ones included. The values in HSE06-D3(BJ), rev-vdW-DF2, RPBE and ωB97M-V are such single points on r²SCAN+rVV10's structures, and not those methods' own minima or saddles. RPBE has no dispersion term, so can put a state that dispersion binds, as it does a large adsorbed molecule, far too high.", "search": "Each changed surface was searched with the potential PET-MAD-S 1.6, learned from r²SCAN without spin, with D3(BJ) added, in 144 to 480 relaxations from random starts, short hot dynamics, ligands placed anew and hops of anions. Only forms in which every ligand is whole and bonded to the reacting atom, and no other metal atom has moved by over 1.6 Å, were counted. Those counts include a deeper search, from new starts and with more moves of anions, for the surface with 2 OCH₃ on its Zr atom and 2 F fewer and the surface without its Zr atom and 4 F. The vacancy was also searched without the limit on moves, which gained 0.1 eV at most. Molecules' shapes and spins were searched with the learned potential OrbMol-v2. DFT relaxed the lowest one or few of each, and its own lowest is given. A lower form may exist.", "crystal": "The bulk crystal is ZrF₄ in the space group C2/c, relaxed in r²SCAN+rVV10, with a 3×3×4 mesh of k-points."}, "known_errors": ["This sort missed our check against the temperatures at which chlorosilanes and TiCl₄ begin to etch fluoride powders, which tests only an order. Over 17 cases, the energy of an atom's whole removal from one flat face in r²SCAN+rVV10 put 28 of 38 like pairs (74%) in the measured order, where the mark was 75% and chance gives 50%. Those cases rest on seven slabs, and no other ligand or sort of surface was tested.", "A search with twice the effort and another seed led DFT to a form of one of the changed surfaces over 0.1 eV lower in 11 of 46 repeated cases (by up to 1.33 eV). Those repeats were made without any deeper search. On halides, slabs with 1.5 to 2.1 times the atoms changed 12 cases' energies by 0.076 eV on average (2.1% of their mean size), and by at most 0.22. VASP, on the same structures and where it found the same total moments, changed 26 cases' energies by 0.035 eV on average (1.3% of their mean size), and by at most 0.18. A finer k-mesh changed 24 cases' energies by 0.007 eV on average (0.2% of their mean size), and by at most 0.08.", "With two or more ligands on the atom, one search alone can miss a far lower form. ", "Molecules and crystals passed our check of the changes between like cases, against measured or tabulated enthalpies, which include the vibrations that these energies lack. r²SCAN+rVV10's mean errors, with their shares of the enthalpies' mean size, were 0.17 eV (5%) for 19 sublimations of halides, 0.10 eV (9%) for 13 gaseous dimers and adducts, 0.31 eV (33%) for 9 gas reactions that each exchange two to four F for Cl (half of it from InF₃ alone) and 0.33 eV (35%) for 4 reactions that form gaseous acetylacetonates. In the first two groups its values mostly lie above the enthalpies. On r²SCAN+rVV10's structures the four shares were 4, 8, 50 and 52% in HSE06-D3(BJ); 11, 10, 39 and 46% in rev-vdW-DF2; 43, 42, 41 and 53% in RPBE; 4, 5, 35 and 24% in ωB97M-V.", "Energies are electronic ones, extrapolated to no smearing, with no zero-point, thermal or entropy terms and no spin–orbit coupling. They hold for this slab and coverage, and the slab's size wasn't varied for this case.", "These are differences between minima. No barrier was calculated, nor any decomposition of the ligands, and each gas is the one written molecule, though some would condense or form larger ones."], "values": [{"quantity": "energy to take up the last ligand from its acid", "definition": "[the surface with 1 OCH₃ on its Zr atom and 1 F fewer] + CH₃OH → [the surface with 2 OCH₃ on its Zr atom and 2 F fewer] + HF", "eV": {"r²SCAN+rVV10": 0.29, "HSE06-D3(BJ)": 0.3, "rev-vdW-DF2": 0.3, "RPBE": 0.75, "ωB97M-V": 0.28}, "agreement": "The 4 methods with dispersion agree on the sign, and span 0.02 eV, or 7% of r²SCAN+rVV10's value. RPBE, without dispersion, has the same sign as r²SCAN+rVV10."}, {"quantity": "energy for the atom to leave with its ligands", "definition": "[the surface with 2 OCH₃ on its Zr atom and 2 F fewer] → [the surface without its Zr atom and 4 F] + ZrF₂(OCH₃)₂", "eV": {"r²SCAN+rVV10": 3.19, "HSE06-D3(BJ)": 2.8, "rev-vdW-DF2": 2.43, "RPBE": 0.5, "ωB97M-V": 3.16}, "agreement": "The 4 methods with dispersion agree on the sign, and span 0.76 eV, or 24% of r²SCAN+rVV10's value. RPBE, without dispersion, has the same sign as r²SCAN+rVV10."}, {"quantity": "energy for the atom to leave as its plain halide", "definition": "[the starting surface] → [the surface without its Zr atom and 4 F] + ZrF₄", "eV": {"r²SCAN+rVV10": 2.75, "HSE06-D3(BJ)": 2.41, "rev-vdW-DF2": 2.02, "RPBE": 0.52, "ωB97M-V": 2.74}, "agreement": "The 4 methods with dispersion agree on the sign, and span 0.73 eV, or 27% of r²SCAN+rVV10's value. RPBE, without dispersion, has the same sign as r²SCAN+rVV10."}, {"quantity": "energy of the whole removal from this site", "definition": "[the starting surface] + 2 CH₃OH → [the surface without its Zr atom and 4 F] + ZrF₂(OCH₃)₂ + 2 HF", "eV": {"r²SCAN+rVV10": 3.58, "HSE06-D3(BJ)": 3.15, "rev-vdW-DF2": 2.79, "RPBE": 1.45, "ωB97M-V": 3.53}, "agreement": "The 4 methods with dispersion agree on the sign, and span 0.79 eV, or 22% of r²SCAN+rVV10's value. RPBE, without dispersion, has the same sign as r²SCAN+rVV10."}, {"quantity": "energy of the whole removal from the bulk crystal", "definition": "[one Zr atom's share of the bulk crystal] + 2 CH₃OH → ZrF₂(OCH₃)₂ + 2 HF", "eV": {"r²SCAN+rVV10": 3.43, "HSE06-D3(BJ)": 3.02, "rev-vdW-DF2": 2.66, "RPBE": 1.3, "ωB97M-V": 3.41}, "agreement": "The 4 methods with dispersion agree on the sign, and span 0.77 eV, or 22% of r²SCAN+rVV10's value. RPBE, without dispersion, has the same sign as r²SCAN+rVV10."}, {"quantity": "energy to take up the last ligand from another reagent", "definition": "[the surface with 1 OCH₃ on its Zr atom and 1 F fewer] + Si(CH₃)₃(OCH₃) → [the surface with 2 OCH₃ on its Zr atom and 2 F fewer] + SiF(CH₃)₃", "eV": {"r²SCAN+rVV10": -0.25, "HSE06-D3(BJ)": -0.2, "rev-vdW-DF2": -0.2, "RPBE": 0.13, "ωB97M-V": -0.23}, "agreement": "The 4 methods with dispersion agree on the sign, and span 0.05 eV, or 20% of r²SCAN+rVV10's value. RPBE, without dispersion, has the opposite sign to r²SCAN+rVV10."}, {"quantity": "energy of the whole removal from this site by that reagent", "definition": "[the starting surface] + 2 Si(CH₃)₃(OCH₃) → [the surface without its Zr atom and 4 F] + ZrF₂(OCH₃)₂ + 2 SiF(CH₃)₃", "eV": {"r²SCAN+rVV10": 2.49, "HSE06-D3(BJ)": 2.13, "rev-vdW-DF2": 1.79, "RPBE": 0.22, "ωB97M-V": 2.5}, "agreement": "The 4 methods with dispersion agree on the sign, and span 0.71 eV, or 29% of r²SCAN+rVV10's value. RPBE, without dispersion, has the same sign as r²SCAN+rVV10."}], "states": {"about": "All of these are r²SCAN+rVV10's, unless a key names another method. An atom's number is its place in the cell, and a bonded neighbour is any atom within about 1.3 times the sum of the covalent radii. A slab's gap and edges are those of the whole thin slab at its k-points, surface states and underside included, so they aren't the material's own. Where a molecule has no bound empty level, its LUMO is a state of its box. The dipole is the whole cell's, and is positive where its positive end is on top. Numbers differ from state to state. Positions are those of the reacting atom, its ligands and their bonded neighbours, or of the atoms around a vacancy, with the vacuum along +z.", "each": [{"state": "the starting surface", "formula": "Zr₂₇F₁₀₈", "bonded_neighbours_Å": {"Zr17": "F112 1.88, F49 1.99, F70 2.06, F61 2.09, F73 2.10, F77 2.11"}, "bonds_that_tie_it_to_the_surface_Å": {"Zr17": [1.99, 2.06, 2.09, 2.1, 2.11]}, "bader_charges_e": {"Zr17": 2.89}, "gap_eV": {"r²SCAN+rVV10": 5.53, "HSE06-D3(BJ)": 7.02}, "band_edges_from_the_vacuum_eV": {"r²SCAN+rVV10": {"highest_filled": -10.1, "lowest_empty": -4.57}, "HSE06-D3(BJ)": {"highest_filled": -11.23, "lowest_empty": -4.21}}, "dipole_e_Å": 0.5, "positions_Å": "Zr17 1.14 2.70 14.74; F49 -0.49 1.56 14.67; F61 -0.09 4.36 14.44; F70 2.49 1.14 14.52; F73 2.74 4.02 14.41; F77 0.91 2.79 12.64; F112 1.22 2.90 16.60"}, {"state": "the surface with 1 OCH₃ on its Zr atom and 1 F fewer", "formula": "Zr₂₇CH₃OF₁₀₇", "other_starts_relaxed_by_dft_lie_higher_by_eV": [0.0, 0.14, 0.21], "bonded_neighbours_Å": {"Zr17": "O135 1.87, F49 2.03, F69 2.09, F111 2.11, F72 2.12, F76 2.12"}, "bonds_that_tie_it_to_the_surface_Å": {"Zr17": [2.03, 2.09, 2.11, 2.12, 2.12]}, "ligands'_bonds_to_metal_atoms_Å": ["OCH₃: O135–Zr17 1.87"], "rise_from_its_starting_place_Å": 0.0, "bader_charges_e": {"Zr17": 2.82, "O135": -1.17, "sum over the ligands": -0.5}, "gap_eV": {"r²SCAN+rVV10": 4.48, "HSE06-D3(BJ)": 5.68}, "dipole_e_Å": 1.11}, {"state": "the surface with 2 OCH₃ on its Zr atom and 2 F fewer", "formula": "Zr₂₇C₂H₆O₂F₁₀₆", "other_starts_relaxed_by_dft_lie_higher_by_eV": [0.0, 0.05, 0.07], "bonded_neighbours_Å": {"Zr17": "O134 1.88, O139 2.14, F49 2.03, F76 2.10, F72 2.12, F61 2.15"}, "bonds_that_tie_it_to_the_surface_Å": {"Zr17": [2.03, 2.1, 2.12, 2.15]}, "ligands'_bonds_to_metal_atoms_Å": ["OCH₃: O134–Zr17 1.88", "OCH₃: O139–Zr14 2.18, O139–Zr17 2.14"], "rise_from_its_starting_place_Å": -0.04, "bader_charges_e": {"Zr17": 2.79, "O134": -1.17, "O139": -1.21, "sum over the ligands": -1.12}, "gap_eV": {"r²SCAN+rVV10": 4.52, "HSE06-D3(BJ)": 5.72}, "band_edges_from_the_vacuum_eV": {"r²SCAN+rVV10": {"highest_filled": -8.28, "lowest_empty": -3.75}, "HSE06-D3(BJ)": {"highest_filled": -9.1, "lowest_empty": -3.38}}, "dipole_e_Å": 1.3, "positions_Å": "Zr14 4.12 0.10 13.54; Zr17 1.18 2.67 14.70; F49 -0.50 1.53 14.64; F61 -0.11 4.37 14.38; F72 2.76 4.04 14.35; F76 0.91 2.81 12.62; O134 1.16 3.09 16.53; C135 0.98 3.86 17.70; H136 0.00 4.35 17.67; H137 1.03 3.21 18.57; H138 1.76 4.62 17.75; O139 2.64 1.11 14.78; C140 3.00 0.58 16.07; H141 4.03 0.18 16.05; H142 3.00 1.38 16.81; H143 2.33 -0.23 16.33"}, {"state": "CH₃OH", "formula": "CH₄O", "bonded_neighbours_Å": {"H1": "O2 0.96"}, "bader_charges_e": {"H1": 0.56, "O2": -1.11}}, {"state": "HF", "formula": "HF", "bonded_neighbours_Å": {"H1": "F2 0.92"}, "bader_charges_e": {"H1": 0.72, "F2": -0.72}}, {"state": "the surface without its Zr atom and 4 F", "formula": "Zr₂₆F₁₀₄", "other_starts_relaxed_by_dft_lie_higher_by_eV": [0.15, 0.15, 0.18, 0.33], "bonded_neighbours_Å": {"F58": "Zr11 1.89", "F73": "Zr9 2.07, Zr12 2.27", "F67": "Zr14 1.88", "F107": "Zr10 1.88", "Zr11": "F58 1.89, F71 2.02, F105 2.02, F70 2.05, F44 2.08, F59 2.09", "Zr10": "F107 1.88, F55 2.07, F75 2.08, F56 2.09, F57 2.11, F52 2.13, F110 2.28", "Zr5": "F113 1.87, F95 1.99, F102 2.05, F40 2.07, F38 2.07, F94 2.14", "Zr12": "8 F at 2.07 to 2.27"}, "gap_eV": {"r²SCAN+rVV10": 5.57, "HSE06-D3(BJ)": 7.06}, "dipole_e_Å": 0.59, "positions_Å": "Zr5 -2.68 0.66 13.76; Zr10 4.08 5.87 13.94; Zr11 -1.80 5.21 13.11; Zr12 3.36 3.15 10.77; F58 -1.34 3.99 14.48; F67 3.82 1.12 14.95; F73 1.38 3.25 11.87; F107 3.25 5.22 15.50"}, {"state": "ZrF₂(OCH₃)₂", "formula": "ZrC₂H₆O₂F₂", "bonded_neighbours_Å": {"Zr1": "O4 1.91, O9 1.91, F2 1.92, F3 1.92"}, "bader_charges_e": {"Zr1": 2.67, "F2": -0.72, "F3": -0.72, "O4": -1.24, "O9": -1.24}, "homo_lumo_gap_eV": {"r²SCAN+rVV10": 6.53, "HSE06-D3(BJ)": 7.3}, "positions_Å": "Zr1 8.06 7.62 9.52; F2 9.68 6.70 9.04; F3 6.71 6.34 10.01; O4 8.40 8.77 11.01; C5 8.62 9.72 12.00; H6 8.48 10.73 11.60; H7 7.92 9.57 12.83; H8 9.64 9.64 12.39; O9 7.45 8.63 8.01; C10 7.01 9.49 7.00; H11 7.74 9.52 6.19; H12 6.05 9.14 6.60; H13 6.88 10.50 7.39"}, {"state": "ZrF₄", "formula": "ZrF₄", "bonded_neighbours_Å": {"Zr1": "F5 1.90, F3 1.90, F2 1.90, F4 1.90"}, "bader_charges_e": {"Zr1": 2.75, "F5": -0.69}}, {"state": "Si(CH₃)₃(OCH₃)", "formula": "SiC₄H₁₂O", "bonded_neighbours_Å": {"Si1": "O14 1.65, C6 1.86, C10 1.87, C2 1.87"}, "bader_charges_e": {"Si1": 3.05, "C10": -0.73, "O14": -1.42}}, {"state": "SiF(CH₃)₃", "formula": "SiC₃H₉F", "bonded_neighbours_Å": {"Si1": "F2 1.61, C11 1.86, C3 1.86, C7 1.86"}, "bader_charges_e": {"Si1": 3.06, "F2": -0.88, "C11": -0.75}}]}, "run_times": ["r²SCAN+rVV10 relaxation in our DFT code, with the learned potential PET-MAD choosing the steps, 19 runs (130 to 143 atoms): 48 to 1,000 s each on 16 vCPUs (AMD EPYC, Intel Xeon).", "r²SCAN+rVV10 single point in our DFT code, with a search for lower electronic states, 19 runs (130 to 143 atoms): 89 to 378 s each on 16 vCPUs (AMD EPYC, AMD EPYC 9755, Intel Xeon).", "search for low forms with the learned potential PET-MAD and D3(BJ), 7 runs (130 to 143 atoms): 2,079 to 3,492 s each on 16 vCPUs (AMD EPYC, Intel Xeon).", "search for low forms with the learned potential PET-MAD and D3(BJ) (135 atoms): 2,997 s on 32 vCPUs (AMD EPYC).", "rev-vdW-DF2 single point in our DFT code, with a search for lower electronic states, 5 runs (130 to 143 atoms): 48 to 162 s each on 16 vCPUs (AMD EPYC, Intel Xeon, Intel Xeon 6975P-C).", "RPBE single point in our DFT code, with a search for lower electronic states, 5 runs (130 to 143 atoms): 39 to 124 s each on 16 vCPUs (AMD EPYC, Intel Xeon).", "HSE06-D3(BJ) single point in our DFT code, with a search for lower electronic states, 3 runs (130 to 135 atoms): 20 to 23 s each on one H200.", "ωB97M-V single point in our DFT code, with a search for lower electronic states, 3 runs (135 to 143 atoms): 58 to 72 s each on one H100.", "HSE06-D3(BJ) single point in our DFT code, with a search for lower electronic states (139 atoms): 774 s on 16 vCPUs (AMD EPYC).", "a run of our DFT code that needed more memory (139 atoms): 1,072 s on 16 vCPUs (AMD EPYC).", "HSE06-D3(BJ) single point in our DFT code, with a search for lower electronic states (143 atoms): 27 s on one H100.", "search for a molecule's low forms with the learned potential OrbMol-v2, 6 runs (2 to 18 atoms): 9 to 34 s each on 8 vCPUs (AMD EPYC, Intel Xeon).", "r²SCAN+rVV10 relaxation of a molecule in our DFT code, with the learned potential OrbMol-v2 choosing the steps, 6 runs (2 to 18 atoms): 12 to 36 s each on 16 vCPUs (AMD EPYC).", "r²SCAN+rVV10 single point of a molecule in our DFT code, with a search for lower electronic states, 6 runs (2 to 18 atoms): 32 to 233 s each on 8 vCPUs (AMD EPYC, Intel Xeon).", "rev-vdW-DF2 single point of a molecule in our DFT code, with a search for lower electronic states, 6 runs (2 to 18 atoms): 18 to 117 s each on 8 vCPUs (AMD EPYC, Intel Xeon).", "RPBE single point of a molecule in our DFT code, with a search for lower electronic states, 6 runs (2 to 18 atoms): 9 to 66 s each on 8 vCPUs (AMD EPYC, Intel Xeon).", "HSE06-D3(BJ) single point of a molecule in our DFT code, with a search for lower electronic states, 3 runs (2 to 14 atoms): 19 to 38 s each on 8 vCPUs (AMD EPYC).", "ωB97M-V single point of a molecule in our DFT code, with a search for lower electronic states, 2 runs (2 to 6 atoms): 66 to 80 s each on 8 vCPUs (AMD EPYC).", "ωB97M-V single point in our DFT code, with a search for lower electronic states, 2 runs (130 atoms): 57 to 63 s each on one H200.", "HSE06-D3(BJ) single point of a molecule in our DFT code, with a search for lower electronic states (13 atoms): 41 s on 16 vCPUs (AMD EPYC).", "ωB97M-V single point of a molecule in our DFT code, with a search for lower electronic states (13 atoms): 123 s on 16 vCPUs (AMD EPYC).", "HSE06-D3(BJ) single point of a molecule in our DFT code, with a search for lower electronic states, 2 runs (5 to 18 atoms): 10 to 12 s each on one H200.", "ωB97M-V single point of a molecule in our DFT code, with a search for lower electronic states, 3 runs (5 to 18 atoms): 14 to 20 s each on one H200.", "a run of our DFT code that needed more memory (14 atoms): 55 s on 8 vCPUs (AMD EPYC).", "r²SCAN+rVV10 single point of the bulk crystal in our DFT code, with a search for lower electronic states (30 atoms): 18 s on 16 vCPUs (AMD EPYC).", "rev-vdW-DF2 single point of the bulk crystal in our DFT code, with a search for lower electronic states (30 atoms): 11 s on 16 vCPUs (AMD EPYC).", "RPBE single point of the bulk crystal in our DFT code, with a search for lower electronic states (30 atoms): 10 s on 16 vCPUs (AMD EPYC).", "HSE06-D3(BJ) single point of the bulk crystal in our DFT code, with a search for lower electronic states (30 atoms): 23 s on one H200.", "ωB97M-V single point of the bulk crystal in our DFT code, with a search for lower electronic states (30 atoms): 36 s on one H200."]}